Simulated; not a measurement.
{"formula": "Mg2Sn2As3P", "space_group": "C2", "property": "point defect", "of": {"defect": "P vacancy"}, "method": {"name": "DD-RSH-CAM supercell at one k-point, with the atoms held where r²SCAN+rVV10 left them after a search in PBEsol, and corrected for its size", "program": "VASP 6.6.1, with our DFT code for the band gap and the permittivities, and pydefect 0.10.1 for the correction", "known_error": "Seven anion vacancies' levels were 0.2 eV from measured ones on average."}, "notes": ["Charges from +3 to −1 were calculated, in a supercell of 48 atoms whose images lie 11.2 Å apart. There, at one mean-value k-point, away from Γ, VASP relaxed 13 defect structures with PBEsol, and then, with r²SCAN+rVV10, the best at each charge that the defect held. A relaxation stops, often at its first step in the second functional, once it is predicted to gain under 4 meV more in the first or 8 meV in the second, and that gain is counted. One that runs out of steps may have up to 50 meV left. The size correction (after Kumagai and Oba) uses a static permittivity of 11.3 to 12.2 by axis.", "VASP then ran DD-RSH-CAM on four of the defect's structures and on the perfect cell, with the atoms held. Those are the states that were stable in r²SCAN or might become so, and the hybrid hasn't tested any other charge. The valence-band top is the perfect cell's highest level, moved by r²SCAN's step from its k-point to the true top, and the gap of 1.6 eV is DD-RSH-CAM's by our DFT code. These values leave out spin–orbit coupling, which narrows the ground state's gap by 0.05 eV. DD-RSH-CAM's share of exact exchange falls from 100% at short range to 11% at long range, which is the inverse of the crystal's electronic permittivity, and is half way between at 0.4 Å.", "The remaining notes are on the crystal's structure and ground state.", "The gap in r²SCAN+rVV10 is typically 20 to 30% too narrow, by our tests."], "caution": "Some of these results are doubtful; see the notes after them.", "structure": {"cell": {"a": 13.186, "b": 6.044, "c": 6.004, "beta": 116.86}, "sites": [["Mg", "4c", 0.121, 0, 0.8629], ["Sn", "4c", 0.1242, 0.5105, 0.3777], ["As", "2a", 0, 0.2578, 0], ["As", "4c", 0.2502, 0.2579, 0.7533], ["P", "2b", 0, 0.7493, 0.5]], "relaxed_in": "r²SCAN+rVV10", "starting_structure": "a calculated one from the Open Quantum Materials Database"}, "values": {"host_band_gap_eV": 1.64, "stable_charges": [1, 0, -1], "transition_levels": [{"charges": "+1/0", "above_valence_band_eV": 0.81, "below_conduction_band_eV": 0.84}, {"charges": "0/-1", "above_valence_band_eV": 1.0, "below_conduction_band_eV": 0.64}]}, "ground_state": {"method": "r²SCAN+rVV10", "program": "our DFT code", "energy_above_hull_meV_per_atom": 2, "magnetic_order": "none"}, "notes_on_the_results": {"notes": ["As the Fermi level rises through the gap, the defect's charge goes from +1 to 0, then −1. (+1/0) lies 0.81 eV above the valence-band top and 0.84 eV below the conduction-band bottom. (0/−1) lies 1.00 eV above the valence-band top and 0.64 eV below the conduction-band bottom.", "Counting from the valence-band top, the study from r²SCAN+rVV10's energies, in HSE06's gap of 1.5 eV, has (+1/0) at 0.63 eV; (0/−1) at 0.85 eV. That puts (+1/0) 0.86 eV and (0/−1) 0.63 eV below HSE06's conduction-band bottom.", "At a charge of +1, its 2 nearest Sn (at first 2.53 Å away) move about 0.25 Å inwards, and its 2 nearest Mg (at first 2.54 Å away) move about 0.25 Å outwards. At a charge of 0, with one unpaired electron and 64% of the atoms' spin on two Sn and two As, its 2 nearest Sn (at first 2.53 Å away) move about 0.25 Å inwards, and its 2 nearest Mg (at first 2.54 Å away) move about 0.05 Å inwards. At a charge of −1, its 2 nearest Sn (at first 2.53 Å away) move about 0.3 Å inwards, and its 2 nearest Mg (at first 2.54 Å away) move about 0.2 Å inwards.", "The charge 0 is stable by only 0.09 eV, which is within this method's error, so it may not be stable at all."]}, "run_times": {"this_property": ["Our DFT code, r²SCAN DFPT permittivity and Born charges with their ground state (8 atoms, 120 k-points, 8×8×8 k-mesh for the density and further k-points of its own for the field's response): 5.4 min on 16 vCPUs (Intel Xeon).", "Our DFT code, RPA@r²SCAN dielectric matrix at one q-point with its ground state (8 atoms, 4 k-points, 890 empty bands, 150 eV screening cutoff): 21 s on 16 vCPUs (AMD EPYC).", "Our DFT code, DD-RSH-CAM single point (8 atoms, 75 k-points): 1.8 min on 16 vCPUs (AMD EPYC).", "Our DFT code, DD-RSH-CAM's screened stand-in single point with band energies (8 atoms, 75 k-points, bands at 3 k-points): 2.5 min on 16 vCPUs (AMD EPYC).", "Our DFT code, r²SCAN single point, 2 runs (8 atoms): 10 s (50 k-points) and 17 s (200 k-points) on 4 vCPUs (AMD EPYC).", "Our DFT code, r²SCAN single point with band energies, 3 runs (8 atoms): from 8 s (50 k-points, bands at 5 k-points) to 20 s (50 k-points, bands at 106 k-points) on 4 vCPUs (AMD EPYC), summing to 47 s.", "Our DFT code, HSE06 single point with band energies (8 atoms, 75 k-points, bands at 3 k-points): 2.0 min on 16 vCPUs (AMD EPYC).", "Our DFT code, r²SCAN DFPT Γ-point phonons, permittivity and Born charges with their ground state (8 atoms, 120 k-points, 8×8×8 k-mesh for the density and further k-points of its own for the field's response): 2.8 min on 16 vCPUs (AMD EPYC).", "pydefect, finite-size charge corrections, 17 runs: 2 to 4 s each on 4 vCPUs (AMD EPYC), summing to 38 s.", "Its runs, timed or not, include those on the perfect crystal, and the semilocal search for the defect's structures."]}}